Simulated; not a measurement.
{"material": "La₄Rh₃ on c-BN(110)", "family": "contacts to nitride semiconductors", "design": {"semiconductor": "c-BN", "face": "(110)", "contact": "La4Rh3"}, "name": "La₄Rh₃ on c-BN(110)", "semiconductor": "c-BN", "semiconductor_face": "(110)", "contact": "La4Rh3", "contact_structure": "relaxed from COD 1541074", "contact_space_group": "I-43d", "spin": "none, so any magnetic order is left out", "terminating_element": null, "segregated_element": null, "method": "Periodic cells of alternating semiconductor and contact, each with two interfaces and its own orientation of the contact, which takes the strain. The learned potential PET-MAD chose each cell's endings and arrangement. Our DFT code then relaxed all but the semiconductor's middle in r²SCAN (PAW, 480 eV). A barrier joins r²SCAN's Fermi level to the bulk's HSE06 band edges through the electrostatic potential in that middle, with spin–orbit coupling in the valence edge. It and the interface energy are means of the cell's two interfaces. The interface energy is against the bulk semiconductor and the strained contact, whose strain energy is the learned potential's, at the chemical potentials given, which are in the middle of any range that is left free, and against the pure element for any added atoms. That with no reservoir has each cell at the potentials that favour it least, of those that the two crystals allow. A relaxation has settled once its forces are under 0.12 eV/Å and the next step promises under 0.03 eV, or once they are under 0.35 eV/Å and two steps have gained under 0.03 eV.", "check_against_measurements": {"summary": "This method failed its comparison with measurements on such contacts. Against published electron barriers of 13 contacts on GaN and AlN, it was 1.16 eV off (root mean square), though studies of n-type and p-type layers differ by more than that among themselves. Within one study, the difference between two contacts was 1.00 eV off, which is worse than the 0.42 eV of predicting none. AlGaN₂, BN, most compounds and interface energies are unchecked. That comparison came before the search was made to favour stoichiometric faces, and a rerun of most of its cases was still worse than predicting none. The calculated gaps of GaN and AlN are 3.15 and 5.61 eV, against a measured 3.43 (Liu et al., MRS Proceedings) and 6.02 (Physical Review B 82, 075208, 2010). So these values are this method's, and aren't known to be a real contact's.", "properties": {}}, "notes": ["every interface is clean and at 0 K; the search lets the outer 3 to 4 Å of each crystal mix, which for a reactive metal can take up most or all of the contact, as that may be only 11 Å thick", "the search is short and can miss the lowest arrangement, and the barriers have no image lowering or band bending", "the k-mesh is shifted to leave out the zone's centre, so states at a band's very edge aren't sampled; a negative barrier means that the Fermi level lies in the band, and its size is rough", "VASP supplied the band edges' small steps from the k-mesh to the true extrema, and the spin–orbit shift", "in choosing the cells, any more or less N than a stoichiometric face has was priced at whichever end of the semiconductor's range of chemical potentials favours it least"], "caution": "Some of these results are doubtful; see the notes after them.", "electron_barrier_eV": 2.27, "hole_barrier_eV": 3.51, "hse06_band_gap_eV": 5.78, "interface_energy_J_per_m2": 2.59, "interface_energy_with_no_reservoir_J_per_m2": 3.03, "values_are": "means over the cells", "cells_without_a_result": 0, "barrier_standard_error_eV": 0.19, "barrier_standard_error_is": "from the difference between a cell's two interfaces", "chemical_potentials_against_the_elements_eV": {"B": -1.32, "N": -1.32, "La": -0.65, "Rh": -0.87}, "cells": [{"contact_face": "(110)", "contact_strains_percent": [-1.6, -1.6], "area_angstrom2": 55.4, "formula": "B96La20N96Rh14", "electron_barrier_eV": 2.18, "hole_barrier_eV": 3.61, "interface_energy_J_per_m2": 2.77, "rough_electron_barriers_at_the_semiconductors_upper_and_lower_faces_from_the_field_in_its_middle_eV": [2.12, 2.23], "k_mesh": [4, 4, 1], "largest_force_eV_per_angstrom": 0.313, "relaxation_settled": false, "thickest_mixed_layer_angstrom": 0.0, "contact_atoms": 34, "contact_atoms_over_3.6_angstrom_from_the_semiconductors": 25, "structure_from_the_learned_potential": {"lattice_angstrom": [[2.555, 7.227, 0.0], [-7.665, 0.0, 0.0], [-1.23, -3.287, 36.897]], "species": ["La", "Rh", "Rh", "Rh", "La", "La", "La", "La", "Rh", "N", "N", "N", "N", "N", "N", "B", "B", "B", "B", "B", "B", "N", "N", "N", "B", "N", "B", "N", "B", "B", "N", "B", "B", "N", "N", "N", "N", "N", "N", "B", "B", "B", "B", "B", "B", "B", "B", "N", "B", "N", "B", "N", "N", "N", "N", "B", "B", "N", "N", "N", "N", "B", "B", "N", "B", "B", "N", "B", "B", "N", "N", "N", "N", "N", "N", "B", "B", "B", "B", "B", "B", "N", "N", "N", "N", "N", "N", "B", "B", "B", "B", "B", "B", "N", "N", "N", "N", "N", "N", "B", "B", "B", "B", "B", "B", "N", "N", "N", "N", "N", "N", "B", "B", "B", "B", "B", "B", "N", "N", "N", "N", "N", "N", "B", "B", "B", "B", "B", "B", "N", "N", "N", "N", "N", "N", "B", "B", "B", "B", "B", "B", "B", "B", "B", "B", "B", "N", "N", "B", "N", "N", "N", "N", "B", "B", "B", "B", "B", "N", "N", "N", "N", "N", "B", "N", "B", "B", "B", "B", "B", "B", "N", "N", "N", "N", "N", "N", "B", "B", "B", "B", "B", "B", "N", "N", "N", "N", "N", "N", "B", "B", "B", "B", "B", "B", "N", "N", "N", "N", "N", "N", "La", "La", "La", "La", "Rh", "Rh", "Rh", "Rh", "La", "La", "La", "La", "Rh", "Rh", "Rh", "La", "La", "La", "La", "Rh", "Rh", "Rh", "La", "La", "La"], "cartesian_positions_angstrom": [[-4.855, 1.68, -14.729], [-5.358, 4.494, -14.012], [-1.552, 5.192, -13.589], [-1.285, 1.437, -13.322], [-4.51, 6.879, -12.242], [0.518, 3.423, -12.156], [-3.129, 3.514, -12.081], [-0.717, 7.059, -11.832], [-5.155, 1.641, -11.433], [-2.534, 6.157, -9.641], [-5.099, 6.201, -9.622], [-2.555, 2.644, -9.591], [-0.011, 2.651, -9.591], [0.004, 6.178, -9.587], [-5.112, 2.676, -9.508], [-6.38, 1.886, -9.487], [-3.853, 1.885, -9.479], [-1.278, 1.963, -9.381], [-3.819, 5.526, -9.35], [1.293, 5.531, -9.343], [-1.275, 5.506, -9.312], [-1.28, 0.852, -8.36], [-3.829, 0.839, -8.344], [-6.386, 0.836, -8.359], [-7.661, -0.019, -8.305], [1.278, 4.474, -8.311], [-5.106, -0.023, -8.308], [-3.826, 4.468, -8.313], [-2.557, -0.025, -8.282], [-2.556, 3.581, -8.288], [-1.278, 4.453, -8.293], [-5.111, 3.607, -8.284], [0.005, 3.584, -8.29], [-2.557, 6.308, -7.037], [-5.11, 6.308, -7.029], [-5.108, 2.688, -7.029], [0.005, 6.309, -7.019], [-2.555, 2.691, -7.033], [0.006, 2.686, -7.03], [-6.382, 1.784, -7.008], [-3.83, 1.796, -6.998], [-3.83, 5.41, -6.985], [-1.276, 1.805, -6.99], [1.279, 5.411, -6.977], [-1.278, 5.416, -6.973], [-5.108, 3.604, -5.736], [-5.106, -0.009, -5.736], [-6.386, 0.887, -5.753], [-2.553, -0.007, -5.725], [-3.832, 0.89, -5.754], [-7.667, -0.006, -5.731], [-1.274, 4.499, -5.751], [-1.278, 0.899, -5.754], [1.276, 4.504, -5.744], [-3.834, 4.506, -5.75], [-2.558, 3.605, -5.736], [0.003, 3.601, -5.732], [-5.115, 2.703, -4.475], [0.002, 6.312, -4.47], [-2.558, 2.708, -4.475], [-2.556, 6.319, -4.474], [-6.39, 1.803, -4.463], [-3.833, 1.807, -4.465], [-5.114, 6.314, -4.472], [1.278, 5.414, -4.458], [-1.28, 1.81, -4.461], [-0.002, 2.703, -4.475], [-1.279, 5.417, -4.466], [-3.832, 5.42, -4.465], [-1.278, 4.517, -3.194], [-3.832, 0.903, -3.194], [1.278, 4.517, -3.194], [-1.278, 0.903, -3.194], [-3.832, 4.517, -3.194], [-6.387, 0.903, -3.194], [-2.555, 0.0, -3.194], [-2.555, 3.613, -3.194], [-7.665, 0.0, -3.194], [0.0, 3.613, -3.194], [-5.11, 0.0, -3.194], [-5.11, 3.613, -3.194], [0.0, 6.323, -1.916], [-2.555, 2.71, -1.916], [-5.11, 6.323, -1.916], [0.0, 2.71, -1.916], [-2.555, 6.323, -1.916], [-5.11, 2.71, -1.916], [-1.278, 1.807, -1.916], [-1.278, 5.42, -1.916], [-6.387, 1.807, -1.916], [1.278, 5.42, -1.916], [-3.832, 1.807, -1.916], [-3.832, 5.42, -1.916], [-1.278, 0.903, -0.639], [-1.278, 4.517, -0.639], [-6.387, 0.903, -0.639], [1.278, 4.517, -0.639], [-3.832, 0.903, -0.639], [-3.832, 4.517, -0.639], [0.0, 3.613, -0.639], [0.0, 7.227, -0.639], [-5.11, 3.613, -0.639], [-5.11, 7.227, -0.639], [-2.555, 3.613, -0.639], [-2.555, 7.227, -0.639], [0.0, 2.71, 0.639], [0.0, 6.323, 0.639], [-5.11, 2.71, 0.639], [-5.11, 6.323, 0.639], [-2.555, 2.71, 0.639], [-2.555, 6.323, 0.639], [1.278, 5.42, 0.639], [-1.278, 1.807, 0.639], [-3.832, 5.42, 0.639], [-6.387, 1.807, 0.639], [-1.278, 5.42, 0.639], [-3.832, 1.807, 0.639], [1.278, 4.517, 1.916], [-1.278, 0.903, 1.916], [-3.832, 4.517, 1.916], [-6.387, 0.903, 1.916], [-1.278, 4.517, 1.916], [-3.832, 0.903, 1.916], [-7.665, 0.0, 1.916], [0.0, 3.613, 1.916], [-5.11, 0.0, 1.916], [-5.11, 3.613, 1.916], [-2.555, 0.0, 1.916], [-2.555, 3.613, 1.916], [-5.11, 6.323, 3.194], [0.0, 2.71, 3.194], [-2.555, 6.323, 3.194], [-5.11, 2.71, 3.194], [0.0, 6.323, 3.194], [-2.555, 2.71, 3.194], [-6.387, 1.807, 3.194], [1.278, 5.42, 3.194], [-3.832, 1.807, 3.194], [-3.832, 5.42, 3.194], [-1.278, 1.807, 3.194], [-1.278, 5.42, 3.194], [0.006, 0.003, 4.46], [0.008, 3.62, 4.459], [-2.564, 3.613, 4.456], [-5.104, 3.609, 4.46], [-2.557, -0.002, 4.453], [-1.28, 0.895, 4.473], [-1.282, 4.503, 4.478], [-5.102, -0.001, 4.462], [1.29, 4.51, 4.475], [-6.38, 0.901, 4.476], [-3.828, 0.9, 4.474], [-3.838, 4.51, 4.469], [-1.28, 1.798, 5.726], [1.289, 5.415, 5.732], [-1.276, 5.413, 5.73], [-6.389, 1.792, 5.738], [-3.84, 5.413, 5.727], [-0.002, 2.692, 5.743], [-5.11, 6.317, 5.744], [-5.113, 2.687, 5.742], [-2.554, 2.698, 5.745], [-2.555, 6.308, 5.754], [-3.83, 1.796, 5.734], [0.003, 6.308, 5.74], [-2.566, 3.611, 6.972], [-5.109, 3.602, 6.97], [0.003, -0.006, 6.973], [-0.003, 3.604, 6.981], [-2.557, -0.01, 6.976], [-5.117, -0.015, 7.008], [-1.278, 0.885, 7.015], [1.277, 4.499, 7.033], [-3.839, 4.499, 7.022], [-6.392, 0.881, 7.024], [-1.284, 4.495, 7.025], [-3.835, 0.878, 7.039], [-1.284, 5.399, 8.278], [-1.284, 1.796, 8.263], [-6.392, 1.765, 8.282], [-3.832, 5.406, 8.282], [1.27, 5.406, 8.3], [-3.836, 1.777, 8.302], [-0.001, 2.658, 8.325], [-5.12, 2.636, 8.315], [-2.562, 2.663, 8.316], [-5.118, 6.28, 8.345], [-2.553, 6.263, 8.34], [-0.007, 6.272, 8.342], [0.007, 3.739, 9.342], [-0.002, 0.157, 9.364], [-2.566, 3.74, 9.34], [-5.127, 3.718, 9.33], [-2.559, 0.147, 9.356], [-5.111, 0.027, 9.518], [-6.394, 0.835, 9.564], [-1.282, 0.844, 9.562], [-3.852, 4.398, 9.577], [-1.278, 4.387, 9.61], [1.278, 4.421, 9.612], [-3.825, 0.831, 9.626], [-0.847, 5.74, 11.813], [-4.714, 5.081, 11.982], [-5.76, 1.388, 11.97], [-1.92, 2.018, 11.925], [0.668, 3.395, 13.237], [-2.26, 4.268, 13.655], [-0.345, 0.135, 13.413], [-3.369, 0.706, 13.863], [0.483, 5.516, 14.978], [-4.371, 3.049, 15.114], [-3.112, 6.64, 15.149], [-0.656, 1.984, 15.597], [-1.652, 4.485, 16.636], [-5.4, 6.133, 16.887], [-5.69, 1.908, 17.288], [-3.363, 0.314, 17.804], [0.587, 4.238, 18.467], [-3.609, 4.174, 18.508], [-7.103, 0.359, 19.055], [-1.59, 2.239, 18.93], [-1.701, 5.86, 19.847], [-5.82, 4.504, 21.328], [-4.663, 2.011, 21.123], [0.416, 6.933, 21.332], [-0.75, 3.149, 21.64]]}, "structure_relaxed_in_r2scan": {"lattice_angstrom": [[2.555, 7.227, 0.0], [-7.665, 0.0, 0.0], [-1.346, -3.409, 37.094]], "species": ["La", "Rh", "Rh", "Rh", "La", "La", "La", "La", "Rh", "N", "N", "N", "N", "N", "N", "B", "B", "B", "B", "B", "B", "N", "N", "N", "B", "N", "B", "N", "B", "B", "N", "B", "B", "N", "N", "N", "N", "N", "N", "B", "B", "B", "B", "B", "B", "B", "B", "N", "B", "N", "B", "N", "N", "N", "N", "B", "B", "N", "N", "N", "N", "B", "B", "N", "B", "B", "N", "B", "B", "N", "N", "N", "N", "N", "N", "B", "B", "B", "B", "B", "B", "N", "N", "N", "N", "N", "N", "B", "B", "B", "B", "B", "B", "N", "N", "N", "N", "N", "N", "B", "B", "B", "B", "B", "B", "N", "N", "N", "N", "N", "N", "B", "B", "B", "B", "B", "B", "N", "N", "N", "N", "N", "N", "B", "B", "B", "B", "B", "B", "N", "N", "N", "N", "N", "N", "B", "B", "B", "B", "B", "B", "B", "B", "B", "B", "B", "N", "N", "B", "N", "N", "N", "N", "B", "B", "B", "B", "B", "N", "N", "N", "N", "N", "B", "N", "B", "B", "B", "B", "B", "B", "N", "N", "N", "N", "N", "N", "B", "B", "B", "B", "B", "B", "N", "N", "N", "N", "N", "N", "B", "B", "B", "B", "B", "B", "N", "N", "N", "N", "N", "N", "La", "La", "La", "La", "Rh", "Rh", "Rh", "Rh", "La", "La", "La", "La", "Rh", "Rh", "Rh", "La", "La", "La", "La", "Rh", "Rh", "Rh", "La", "La", "La"], "cartesian_positions_angstrom": [[-4.827, 1.879, -14.624], [-5.46, 4.536, -14.11], [-1.63, 5.449, -13.772], [-1.276, 1.65, -13.102], [-4.474, 7.051, -12.212], [0.377, 3.69, -11.918], [-2.974, 3.772, -11.818], [-0.733, 7.07, -11.796], [-5.154, 1.851, -11.448], [-2.565, 6.213, -9.621], [-5.098, 6.273, -9.599], [-2.567, 2.683, -9.552], [0.001, 2.688, -9.561], [0.018, 6.24, -9.559], [-5.117, 2.746, -9.484], [-6.362, 1.928, -9.501], [-3.877, 1.927, -9.499], [-1.28, 2.001, -9.396], [-3.826, 5.584, -9.342], [1.293, 5.604, -9.326], [-1.281, 5.404, -9.56], [-1.282, 0.896, -8.343], [-3.844, 0.87, -8.349], [-6.38, 0.885, -8.342], [-7.659, 0.031, -8.337], [1.277, 4.517, -8.292], [-5.112, -0.017, -8.365], [-3.834, 4.514, -8.289], [-2.566, -0.004, -8.343], [-2.552, 3.615, -8.31], [-1.276, 4.484, -8.294], [-5.113, 3.647, -8.299], [-0.006, 3.612, -8.313], [-2.553, 6.324, -7.033], [-5.114, 6.337, -7.024], [-5.112, 2.711, -7.019], [-0.003, 6.332, -7.022], [-2.561, 2.696, -7.023], [0.006, 2.701, -7.016], [-6.381, 1.804, -7.027], [-3.843, 1.8, -7.027], [-3.829, 5.434, -6.997], [-1.277, 1.811, -7.012], [1.27, 5.436, -6.995], [-1.278, 5.415, -7.031], [-5.11, 3.606, -5.747], [-5.111, -0.003, -5.756], [-6.385, 0.904, -5.749], [-2.56, 0.0, -5.748], [-3.837, 0.897, -5.752], [-7.661, 0.005, -5.748], [-1.28, 4.51, -5.747], [-1.278, 0.901, -5.75], [1.279, 4.515, -5.742], [-3.836, 4.515, -5.743], [-2.558, 3.606, -5.75], [-0.001, 3.611, -5.748], [-5.106, 2.713, -4.468], [-0.003, 6.323, -4.469], [-2.558, 2.71, -4.469], [-2.554, 6.323, -4.472], [-6.385, 1.81, -4.47], [-3.833, 1.804, -4.473], [-5.11, 6.324, -4.47], [1.275, 5.421, -4.467], [-1.28, 1.807, -4.47], [-0.002, 2.71, -4.469], [-1.279, 5.417, -4.472], [-3.831, 5.42, -4.468], [-1.278, 4.517, -3.194], [-3.832, 0.903, -3.194], [1.278, 4.517, -3.194], [-1.278, 0.903, -3.194], [-3.832, 4.517, -3.194], [-6.387, 0.903, -3.194], [-2.555, 0.0, -3.194], [-2.555, 3.613, -3.194], [-7.665, 0.0, -3.194], [0.0, 3.613, -3.194], [-5.11, 0.0, -3.194], [-5.11, 3.613, -3.194], [0.0, 6.323, -1.916], [-2.555, 2.71, -1.916], [-5.11, 6.323, -1.916], [0.0, 2.71, -1.916], [-2.555, 6.323, -1.916], [-5.11, 2.71, -1.916], [-1.278, 1.807, -1.916], [-1.278, 5.42, -1.916], [-6.387, 1.807, -1.916], [1.278, 5.42, -1.916], [-3.832, 1.807, -1.916], [-3.832, 5.42, -1.916], [-1.278, 0.903, -0.639], [-1.278, 4.517, -0.639], [-6.387, 0.903, -0.639], [1.278, 4.517, -0.639], [-3.832, 0.903, -0.639], [-3.832, 4.517, -0.639], [0.0, 3.613, -0.639], [0.0, 7.227, -0.639], [-5.11, 3.613, -0.639], [-5.11, 7.227, -0.639], [-2.555, 3.613, -0.639], [-2.555, 7.227, -0.639], [0.0, 2.71, 0.639], [0.0, 6.323, 0.639], [-5.11, 2.71, 0.639], [-5.11, 6.323, 0.639], [-2.555, 2.71, 0.639], [-2.555, 6.323, 0.639], [1.278, 5.42, 0.639], [-1.278, 1.807, 0.639], [-3.832, 5.42, 0.639], [-6.387, 1.807, 0.639], [-1.278, 5.42, 0.639], [-3.832, 1.807, 0.639], [1.278, 4.517, 1.916], [-1.278, 0.903, 1.916], [-3.832, 4.517, 1.916], [-6.387, 0.903, 1.916], [-1.278, 4.517, 1.916], [-3.832, 0.903, 1.916], [-7.665, 0.0, 1.916], [0.0, 3.613, 1.916], [-5.11, 0.0, 1.916], [-5.11, 3.613, 1.916], [-2.555, 0.0, 1.916], [-2.555, 3.613, 1.916], [-5.11, 6.323, 3.194], [0.0, 2.71, 3.194], [-2.555, 6.323, 3.194], [-5.11, 2.71, 3.194], [0.0, 6.323, 3.194], [-2.555, 2.71, 3.194], [-6.387, 1.807, 3.194], [1.278, 5.42, 3.194], [-3.832, 1.807, 3.194], [-3.832, 5.42, 3.194], [-1.278, 1.807, 3.194], [-1.278, 5.42, 3.194], [-0.002, -0.002, 4.468], [0.004, 3.614, 4.468], [-2.563, 3.608, 4.473], [-5.11, 3.606, 4.477], [-2.554, -0.002, 4.471], [-1.278, 0.907, 4.471], [-1.282, 4.509, 4.461], [-5.11, -0.0, 4.472], [1.282, 4.518, 4.472], [-6.391, 0.902, 4.467], [-3.83, 0.904, 4.474], [-3.837, 4.518, 4.471], [-1.279, 1.811, 5.746], [1.278, 5.415, 5.754], [-1.28, 5.417, 5.736], [-6.382, 1.799, 5.75], [-3.832, 5.42, 5.752], [0.003, 2.706, 5.744], [-5.114, 6.32, 5.751], [-5.11, 2.704, 5.759], [-2.563, 2.702, 5.753], [-2.552, 6.321, 5.749], [-3.842, 1.798, 5.76], [-0.001, 6.32, 5.751], [-2.564, 3.628, 6.999], [-5.109, 3.611, 7.038], [-0.003, 0.005, 7.009], [0.009, 3.623, 7.004], [-2.556, 0.008, 7.01], [-5.11, -0.001, 7.033], [-1.278, 0.916, 7.018], [1.279, 4.523, 7.035], [-3.838, 4.522, 7.025], [-6.394, 0.897, 7.021], [-1.274, 4.52, 7.015], [-3.829, 0.902, 7.042], [-1.287, 5.444, 8.303], [-1.275, 1.836, 8.315], [-6.373, 1.806, 8.329], [-3.828, 5.426, 8.343], [1.282, 5.421, 8.348], [-3.849, 1.79, 8.365], [0.008, 2.706, 8.311], [-5.11, 2.68, 8.323], [-2.565, 2.701, 8.322], [-5.11, 6.312, 8.337], [-2.556, 6.311, 8.313], [0.002, 6.312, 8.31], [0.018, 3.781, 9.384], [-0.0, 0.212, 9.334], [-2.573, 3.813, 9.339], [-5.106, 3.644, 9.567], [-2.551, 0.158, 9.386], [-5.112, 0.038, 9.57], [-6.399, 0.866, 9.553], [-1.275, 0.888, 9.556], [-3.829, 4.482, 9.562], [-1.277, 4.459, 9.568], [1.27, 4.49, 9.583], [-3.814, 0.828, 9.635], [-0.988, 5.852, 11.735], [-4.883, 5.018, 11.9], [-5.788, 1.544, 11.914], [-1.886, 2.047, 11.866], [0.576, 3.559, 13.289], [-2.356, 4.366, 13.733], [-0.41, 0.261, 13.272], [-3.441, 0.869, 13.978], [0.399, 5.75, 15.009], [-4.501, 3.176, 15.236], [-3.22, 6.74, 15.193], [-0.798, 2.117, 15.559], [-1.713, 4.568, 16.63], [-5.439, 5.997, 17.039], [-5.685, 1.953, 17.437], [-3.435, 0.382, 17.95], [0.511, 4.255, 18.565], [-3.51, 4.272, 18.695], [-7.232, 0.368, 19.134], [-1.654, 2.221, 19.151], [-1.802, 6.068, 20.11], [-5.901, 4.584, 21.37], [-4.876, 1.993, 21.263], [0.392, 6.965, 21.617], [-0.844, 3.214, 21.844]]}}, {"contact_face": "(110)", "contact_strains_percent": [-1.6, -1.6], "area_angstrom2": 55.4, "formula": "B83La24N85Rh15", "electron_barrier_eV": 2.36, "hole_barrier_eV": 3.42, "interface_energy_J_per_m2": 2.41, "rough_electron_barriers_at_the_semiconductors_upper_and_lower_faces_from_the_field_in_its_middle_eV": [1.98, 2.74], "k_mesh": [4, 4, 1], "largest_force_eV_per_angstrom": 0.261, "relaxation_settled": true, "thickest_mixed_layer_angstrom": 0.0, "contact_atoms": 39, "contact_atoms_over_3.6_angstrom_from_the_semiconductors": 29, "structure_from_the_learned_potential": {"lattice_angstrom": [[2.555, 7.227, 0.0], [-7.665, 0.0, 0.0], [0.85, 2.49, 37.192]], "species": ["La", "Rh", "Rh", "Rh", "La", "La", "La", "La", "N", "N", "N", "N", "N", "N", "B", "B", "B", "B", "B", "B", "B", "N", "N", "N", "N", "N", "B", "B", "N", "B", "B", "B", "N", "N", "N", "N", "N", "B", "B", "N", "B", "B", "B", "B", "N", "B", "N", "N", "N", "N", "N", "B", "B", "B", "B", "N", "N", "N", "N", "N", "N", "B", "B", "B", "B", "B", "B", "N", "N", "N", "N", "N", "N", "B", "B", "B", "B", "B", "B", "N", "N", "N", "N", "N", "N", "B", "B", "B", "B", "B", "B", "N", "N", "N", "N", "N", "N", "B", "B", "B", "B", "B", "B", "N", "N", "N", "N", "N", "N", "B", "B", "B", "B", "B", "B", "N", "N", "N", "N", "N", "N", "B", "B", "B", "B", "B", "B", "B", "B", "B", "N", "B", "B", "N", "B", "N", "N", "N", "N", "B", "B", "B", "B", "B", "N", "N", "N", "N", "N", "N", "B", "B", "B", "N", "B", "B", "N", "B", "B", "N", "N", "N", "N", "B", "B", "B", "B", "B", "N", "N", "N", "N", "N", "N", "B", "N", "La", "La", "La", "La", "Rh", "Rh", "Rh", "La", "La", "La", "Rh", "La", "Rh", "Rh", "La", "La", "La", "La", "Rh", "Rh", "Rh", "La", "La", "La", "Rh", "La", "Rh", "Rh", "La", "La", "La"], "cartesian_positions_angstrom": [[-3.903, 4.619, -13.08], [-1.303, 3.114, -12.39], [0.978, 6.375, -11.915], [-5.84, 0.014, -11.868], [-6.4, 2.554, -10.889], [-1.267, 5.422, -10.682], [-2.633, 1.659, -10.569], [-5.049, 6.515, -9.481], [-1.403, 0.945, -8.429], [-6.282, 0.991, -8.422], [-3.822, 4.412, -8.365], [1.287, 4.394, -8.381], [-1.276, 4.439, -8.317], [-3.823, 0.841, -8.322], [-5.122, 0.247, -8.097], [0.008, 3.756, -8.062], [-5.096, 3.746, -8.053], [-2.552, 0.184, -8.069], [-2.556, 3.761, -8.048], [-1.274, 1.755, -7.099], [-6.392, 1.765, -7.103], [-0.004, 2.663, -7.077], [-2.567, 6.322, -7.062], [0.013, 6.296, -7.04], [-5.098, 2.688, -7.024], [-2.557, 2.688, -7.03], [-1.283, 5.432, -7.01], [-3.826, 1.813, -7.0], [-5.107, 6.222, -6.982], [1.302, 5.431, -6.957], [-3.846, 5.438, -6.949], [-7.656, -0.028, -5.774], [-1.269, 0.88, -5.781], [-6.387, 0.892, -5.783], [-1.278, 4.514, -5.755], [-3.83, 0.901, -5.749], [1.261, 4.487, -5.742], [-0.009, 3.601, -5.719], [-2.548, 0.009, -5.708], [-3.814, 4.499, -5.726], [-5.113, 0.015, -5.722], [-5.106, 3.616, -5.702], [-2.548, 3.616, -5.702], [-1.272, 1.789, -4.479], [-0.011, 2.699, -4.481], [-6.396, 1.798, -4.481], [0.004, 6.318, -4.47], [-5.113, 2.699, -4.474], [-2.547, 2.697, -4.475], [-2.557, 6.33, -4.479], [-5.112, 6.318, -4.468], [1.281, 5.416, -4.451], [-3.832, 1.807, -4.458], [-1.279, 5.423, -4.466], [-3.831, 5.425, -4.45], [-1.278, 4.517, -3.194], [-3.832, 0.903, -3.194], [1.278, 4.517, -3.194], [-1.278, 0.903, -3.194], [-3.832, 4.517, -3.194], [-6.387, 0.903, -3.194], [-2.555, 0.0, -3.194], [-2.555, 3.613, -3.194], [-7.665, 0.0, -3.194], [0.0, 3.613, -3.194], [-5.11, 0.0, -3.194], [-5.11, 3.613, -3.194], [0.0, 6.323, -1.916], [-2.555, 2.71, -1.916], [-5.11, 6.323, -1.916], [0.0, 2.71, -1.916], [-2.555, 6.323, -1.916], [-5.11, 2.71, -1.916], [-1.278, 1.807, -1.916], [-1.278, 5.42, -1.916], [-6.387, 1.807, -1.916], [1.278, 5.42, -1.916], [-3.832, 1.807, -1.916], [-3.832, 5.42, -1.916], [-1.278, 0.903, -0.639], [-1.278, 4.517, -0.639], [-6.387, 0.903, -0.639], [1.278, 4.517, -0.639], [-3.832, 0.903, -0.639], [-3.832, 4.517, -0.639], [0.0, 3.613, -0.639], [0.0, 7.227, -0.639], [-5.11, 3.613, -0.639], [-5.11, 7.227, -0.639], [-2.555, 3.613, -0.639], [-2.555, 7.227, -0.639], [0.0, 2.71, 0.639], [0.0, 6.323, 0.639], [-5.11, 2.71, 0.639], [-5.11, 6.323, 0.639], [-2.555, 2.71, 0.639], [-2.555, 6.323, 0.639], [1.278, 5.42, 0.639], [-1.278, 1.807, 0.639], [-3.832, 5.42, 0.639], [-6.387, 1.807, 0.639], [-1.278, 5.42, 0.639], [-3.832, 1.807, 0.639], [1.278, 4.517, 1.916], [-1.278, 0.903, 1.916], [-3.832, 4.517, 1.916], [-6.387, 0.903, 1.916], [-1.278, 4.517, 1.916], [-3.832, 0.903, 1.916], [-7.665, 0.0, 1.916], [0.0, 3.613, 1.916], [-5.11, 0.0, 1.916], [-5.11, 3.613, 1.916], [-2.555, 0.0, 1.916], [-2.555, 3.613, 1.916], [-5.11, 6.323, 3.194], [0.0, 2.71, 3.194], [-2.555, 6.323, 3.194], [-5.11, 2.71, 3.194], [0.0, 6.323, 3.194], [-2.555, 2.71, 3.194], [-6.387, 1.807, 3.194], [1.278, 5.42, 3.194], [-3.832, 1.807, 3.194], [-3.832, 5.42, 3.194], [-1.278, 1.807, 3.194], [-1.278, 5.42, 3.194], [0.002, 3.612, 4.454], [-2.557, -0.004, 4.452], [0.001, -0.002, 4.456], [-1.277, 4.51, 4.479], [-2.556, 3.606, 4.465], [-5.106, 0.003, 4.462], [1.282, 4.504, 4.467], [-5.107, 3.601, 4.464], [-6.39, 0.891, 4.47], [-3.828, 0.892, 4.48], [-3.836, 4.508, 4.485], [-1.279, 0.892, 4.481], [1.279, 5.418, 5.694], [-1.276, 5.425, 5.712], [-1.276, 1.808, 5.714], [-6.382, 1.791, 5.709], [-3.84, 5.416, 5.724], [0.003, 6.32, 5.742], [-2.553, 2.692, 5.753], [0.006, 2.69, 5.738], [-5.113, 6.319, 5.748], [-2.561, 6.31, 5.755], [-5.107, 2.678, 5.754], [-3.826, 1.783, 5.757], [-0.004, 3.605, 6.983], [-2.566, -0.004, 6.998], [1.283, 4.458, 7.019], [-7.665, -0.006, 7.022], [-2.553, 3.587, 7.027], [-1.278, 4.478, 7.029], [-5.093, -0.012, 7.033], [-5.101, 3.565, 7.04], [-3.835, 4.462, 7.044], [-1.281, 0.864, 7.078], [-6.379, 0.855, 7.077], [-3.829, 0.855, 7.082], [1.289, 5.518, 8.027], [-1.287, 1.991, 8.073], [-1.274, 5.546, 8.05], [-6.372, 1.977, 8.076], [-3.835, 5.533, 8.063], [0.021, 6.18, 8.286], [-2.533, 2.693, 8.286], [0.003, 2.644, 8.301], [-5.117, 6.213, 8.341], [-5.134, 2.677, 8.348], [-2.56, 6.174, 8.36], [-3.821, 1.809, 8.436], [-3.723, 1.156, 9.82], [-1.758, -0.032, 10.434], [0.519, 3.421, 10.791], [-3.306, 3.285, 10.774], [-5.433, 0.034, 10.849], [-0.899, 5.621, 12.154], [-0.709, 1.592, 12.253], [-5.036, 2.674, 12.769], [-5.437, 5.428, 13.49], [-1.751, 3.993, 14.12], [-3.092, 0.65, 13.922], [-3.06, 6.398, 14.577], [-6.8, 1.781, 14.678], [0.441, 5.211, 15.541], [-2.119, 1.819, 16.318], [-4.309, 3.63, 16.613], [-1.825, 6.826, 17.147], [2.063, 6.861, 17.167], [-0.436, 3.623, 17.879], [-5.912, 1.848, 18.083], [-3.327, 4.998, 18.832], [0.548, 6.292, 19.52], [-2.984, 1.716, 19.64], [-6.89, 0.5, 20.357], [-5.511, 4.136, 20.407], [-0.747, 2.808, 21.013], [-1.628, 5.482, 21.014], [-4.725, 1.339, 21.988], [-4.899, 5.171, 23.323], [-1.654, -0.008, 22.992], [0.606, 3.212, 23.456], [-3.05, 3.124, 23.395]]}, "structure_relaxed_in_r2scan": {"lattice_angstrom": [[2.555, 7.227, 0.0], [-7.665, 0.0, 0.0], [0.901, 2.424, 37.52]], "species": ["La", "Rh", "Rh", "Rh", "La", "La", "La", "La", "N", "N", "N", "N", "N", "N", "B", "B", "B", "B", "B", "B", "B", "N", "N", "N", "N", "N", "B", "B", "N", "B", "B", "B", "N", "N", "N", "N", "N", "B", "B", "N", "B", "B", "B", "B", "N", "B", "N", "N", "N", "N", "N", "B", "B", "B", "B", "N", "N", "N", "N", "N", "N", "B", "B", "B", "B", "B", "B", "N", "N", "N", "N", "N", "N", "B", "B", "B", "B", "B", "B", "N", "N", "N", "N", "N", "N", "B", "B", "B", "B", "B", "B", "N", "N", "N", "N", "N", "N", "B", "B", "B", "B", "B", "B", "N", "N", "N", "N", "N", "N", "B", "B", "B", "B", "B", "B", "N", "N", "N", "N", "N", "N", "B", "B", "B", "B", "B", "B", "B", "B", "B", "N", "B", "B", "N", "B", "N", "N", "N", "N", "B", "B", "B", "B", "B", "N", "N", "N", "N", "N", "N", "B", "B", "B", "N", "B", "B", "N", "B", "B", "N", "N", "N", "N", "B", "B", "B", "B", "B", "N", "N", "N", "N", "N", "N", "B", "N", "La", "La", "La", "La", "Rh", "Rh", "Rh", "La", "La", "La", "Rh", "La", "Rh", "Rh", "La", "La", "La", "La", "Rh", "Rh", "Rh", "La", "La", "La", "Rh", "La", "Rh", "Rh", "La", "La", "La"], "cartesian_positions_angstrom": [[-3.866, 4.662, -13.172], [-1.478, 3.056, -12.444], [0.957, 6.313, -11.97], [-5.598, 0.223, -11.748], [-6.451, 2.591, -10.707], [-1.262, 5.346, -10.679], [-2.833, 1.64, -10.506], [-5.082, 6.555, -9.512], [-1.432, 0.985, -8.413], [-6.274, 1.023, -8.407], [-3.82, 4.484, -8.316], [1.286, 4.447, -8.345], [-1.279, 4.499, -8.277], [-3.83, 0.864, -8.281], [-5.127, 0.266, -8.101], [0.004, 3.767, -8.117], [-5.095, 3.728, -8.159], [-2.559, 0.207, -8.051], [-2.561, 3.836, -8.031], [-1.275, 1.791, -7.12], [-6.401, 1.799, -7.116], [-0.01, 2.694, -7.063], [-2.564, 6.349, -7.041], [0.011, 6.318, -7.027], [-5.101, 2.723, -7.019], [-2.56, 2.733, -7.026], [-1.281, 5.465, -7.031], [-3.834, 1.853, -7.02], [-5.109, 6.246, -6.974], [1.312, 5.433, -7.001], [-3.851, 5.453, -6.992], [-7.662, -0.012, -5.797], [-1.274, 0.9, -5.77], [-6.389, 0.908, -5.77], [-1.274, 4.528, -5.742], [-3.834, 0.92, -5.736], [1.263, 4.503, -5.732], [-0.0, 3.605, -5.736], [-2.548, 0.023, -5.726], [-3.822, 4.51, -5.717], [-5.121, 0.024, -5.732], [-5.112, 3.616, -5.727], [-2.552, 3.627, -5.708], [-1.274, 1.8, -4.486], [-0.004, 2.7, -4.471], [-6.391, 1.8, -4.488], [-0.003, 6.328, -4.469], [-5.11, 2.706, -4.465], [-2.55, 2.707, -4.462], [-2.551, 6.327, -4.467], [-5.11, 6.324, -4.463], [1.279, 5.427, -4.464], [-3.832, 1.812, -4.463], [-1.276, 5.423, -4.47], [-3.836, 5.428, -4.464], [-1.278, 4.517, -3.194], [-3.832, 0.903, -3.194], [1.278, 4.517, -3.194], [-1.278, 0.903, -3.194], [-3.832, 4.517, -3.194], [-6.387, 0.903, -3.194], [-2.555, 0.0, -3.194], [-2.555, 3.613, -3.194], [-7.665, 0.0, -3.194], [0.0, 3.613, -3.194], [-5.11, 0.0, -3.194], [-5.11, 3.613, -3.194], [0.0, 6.323, -1.916], [-2.555, 2.71, -1.916], [-5.11, 6.323, -1.916], [0.0, 2.71, -1.916], [-2.555, 6.323, -1.916], [-5.11, 2.71, -1.916], [-1.278, 1.807, -1.916], [-1.278, 5.42, -1.916], [-6.387, 1.807, -1.916], [1.278, 5.42, -1.916], [-3.832, 1.807, -1.916], [-3.832, 5.42, -1.916], [-1.278, 0.903, -0.639], [-1.278, 4.517, -0.639], [-6.387, 0.903, -0.639], [1.278, 4.517, -0.639], [-3.832, 0.903, -0.639], [-3.832, 4.517, -0.639], [0.0, 3.613, -0.639], [0.0, 7.227, -0.639], [-5.11, 3.613, -0.639], [-5.11, 7.227, -0.639], [-2.555, 3.613, -0.639], [-2.555, 7.227, -0.639], [0.0, 2.71, 0.639], [0.0, 6.323, 0.639], [-5.11, 2.71, 0.639], [-5.11, 6.323, 0.639], [-2.555, 2.71, 0.639], [-2.555, 6.323, 0.639], [1.278, 5.42, 0.639], [-1.278, 1.807, 0.639], [-3.832, 5.42, 0.639], [-6.387, 1.807, 0.639], [-1.278, 5.42, 0.639], [-3.832, 1.807, 0.639], [1.278, 4.517, 1.916], [-1.278, 0.903, 1.916], [-3.832, 4.517, 1.916], [-6.387, 0.903, 1.916], [-1.278, 4.517, 1.916], [-3.832, 0.903, 1.916], [-7.665, 0.0, 1.916], [0.0, 3.613, 1.916], [-5.11, 0.0, 1.916], [-5.11, 3.613, 1.916], [-2.555, 0.0, 1.916], [-2.555, 3.613, 1.916], [-5.11, 6.323, 3.194], [0.0, 2.71, 3.194], [-2.555, 6.323, 3.194], [-5.11, 2.71, 3.194], [0.0, 6.323, 3.194], [-2.555, 2.71, 3.194], [-6.387, 1.807, 3.194], [1.278, 5.42, 3.194], [-3.832, 1.807, 3.194], [-3.832, 5.42, 3.194], [-1.278, 1.807, 3.194], [-1.278, 5.42, 3.194], [0.001, 3.61, 4.466], [-2.559, 0.004, 4.467], [0.001, 0.0, 4.47], [-1.275, 4.514, 4.469], [-2.557, 3.609, 4.471], [-5.109, -0.004, 4.475], [1.28, 4.51, 4.465], [-5.104, 3.607, 4.473], [-6.386, 0.902, 4.474], [-3.838, 0.898, 4.475], [-3.833, 4.516, 4.475], [-1.276, 0.903, 4.472], [1.277, 5.422, 5.722], [-1.274, 5.429, 5.728], [-1.29, 1.816, 5.727], [-6.376, 1.815, 5.728], [-3.832, 5.426, 5.735], [0.003, 6.329, 5.736], [-2.563, 2.712, 5.747], [-0.003, 2.704, 5.741], [-5.111, 6.328, 5.747], [-2.555, 6.324, 5.755], [-5.1, 2.706, 5.755], [-3.832, 1.788, 5.779], [0.005, 3.635, 7.022], [-2.573, 0.014, 7.048], [1.287, 4.493, 7.011], [-7.666, 0.017, 7.058], [-2.558, 3.622, 7.053], [-1.276, 4.512, 7.024], [-5.095, 0.014, 7.073], [-5.106, 3.597, 7.074], [-3.841, 4.504, 7.046], [-1.279, 0.905, 7.068], [-6.38, 0.896, 7.058], [-3.835, 0.884, 7.08], [1.277, 5.526, 8.09], [-1.277, 2.036, 8.082], [-1.293, 5.567, 8.114], [-6.361, 2.002, 8.076], [-3.848, 5.586, 8.087], [-0.003, 6.229, 8.257], [-2.525, 2.738, 8.278], [0.02, 2.684, 8.294], [-5.124, 6.275, 8.303], [-5.126, 2.706, 8.344], [-2.578, 6.253, 8.34], [-3.799, 1.845, 8.463], [-3.661, 1.216, 9.82], [-1.662, -0.036, 10.394], [0.739, 3.494, 10.697], [-3.031, 3.322, 10.803], [-5.285, 0.102, 10.939], [-0.796, 5.645, 12.04], [-0.656, 1.68, 12.278], [-4.687, 2.789, 12.938], [-5.362, 5.369, 13.547], [-1.623, 4.066, 14.161], [-2.89, 0.621, 14.011], [-2.979, 6.448, 14.482], [-6.654, 1.754, 14.63], [0.625, 5.033, 15.722], [-2.073, 1.814, 16.485], [-4.244, 3.533, 16.711], [-1.797, 6.794, 17.236], [2.071, 6.84, 17.282], [-0.337, 3.536, 17.971], [-5.838, 1.757, 18.155], [-3.319, 5.07, 18.908], [0.601, 6.348, 19.684], [-2.911, 1.736, 19.888], [-6.819, 0.562, 20.594], [-5.476, 4.2, 20.557], [-0.692, 2.792, 21.303], [-1.599, 5.438, 21.122], [-4.606, 1.369, 22.196], [-4.664, 5.28, 23.218], [-1.634, -0.133, 23.293], [0.754, 3.164, 23.791], [-2.954, 3.143, 23.655]]}}], "notes_on_the_results": {"notes": ["the relaxation of cell 1 stopped before it had settled, so those values aren't a fully relaxed interface's", "the search could add or remove atoms at the chemical potentials given, as if from a reservoir, and the interface energy includes what that gained; had the two crystals been their only source, with pure elements left over, the same cells would give 3.03 J/m², or less if those elements reacted in turn"]}, "run_times": ["structure search with the learned potential PET-MAD, 2 runs (207 to 226 atoms): 1,111 to 1,254 s each on 16 vCPUs (Intel Xeon).", "r²SCAN relaxation in our DFT code, 2 runs (207 to 226 atoms): 490 to 607 s each on 16 vCPUs (AMD EPYC).", "r²SCAN single point in our DFT code (226 atoms): 871 s on 16 vCPUs (AMD EPYC).", "r²SCAN single point in our DFT code (207 atoms): 268 s on 16 vCPUs (Intel Xeon)."]}